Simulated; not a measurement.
{"formula": "RhPd2Ga3", "space_group": "P4/mmm", "property": "Bader charges", "method": {"name": "r²SCAN, with Bader's analysis of the density", "program": "our DFT code", "known_error": "In our tests on over 100 crystals, our DFT code's and VASP's mean charges of an element differed by 0.01 e in the median, and by about 0.3 e at most, in perchlorates, where our DFT code's match a calculation with all the electrons."}, "notes": ["Sites are numbered by element in the order of the structure's list, and are given only where an element's atoms differ by 0.05 e or more.", "A Bader charge is not an oxidation state: in a salt it's usually smaller, and in an alloy it also counts how the atoms share the space.", "Our own script averages the atoms' charges, and gives any maximum of the density on a bond between two like atoms of a non-metal or metalloid to those atoms.", "Electrons between the atoms, as in an electride, count as an atom's unless the density has a maximum there."], "structure": {"cell": {"a": 2.97, "c": 9.682}, "sites": [["Rh", "1a", 0, 0, 0], ["Pd", "2g", 0, 0, 0.3275], ["Ga", "1d", 0.5, 0.5, 0.5], ["Ga", "2h", 0.5, 0.5, 0.16]], "relaxed_in": "r²SCAN", "starting_structure": "a calculated one from the Alexandria database"}, "values": {"mean_charges_e": {"Rh": -0.66, "Pd": -0.54, "Ga": 0.58}, "charges_of_unlike_sites_e": {"Ga1": 0.51, "Ga2": 0.61}, "mean_basin_volumes_Å3": {"Rh": 16.5, "Pd": 16.7, "Ga": 11.8}}, "ground_state": {"method": "r²SCAN", "program": "our DFT code", "energy_above_hull_meV_per_atom": 77, "magnetic_order": "none"}, "run_times": {"this_property": ["Our DFT code, r²SCAN single point with Bader charges (6 atoms, 1,014 k-points): 14 s on 4 vCPUs (AMD EPYC)."]}}